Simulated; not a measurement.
{"formula": "Mg4Te3S", "space_group": "Pmn2_1", "property": "point defect", "of": {"defect": "interstitial H"}, "method": {"name": "r²SCAN+rVV10 supercell at one k-point, searched from several starting structures in PBEsol, corrected for its size, and set against HSE06's band edges", "program": "VASP 6.6.1, with our DFT code for the band edges and the permittivity, and pydefect 0.10.1 for the correction", "known_error": "Hydrogen's levels were 0.07 eV from measured ones on average in eight semiconductors, though in wide gaps it came out deep where a shallow state is also seen; formation energies were 0.5 eV off for Schottky and Frenkel pairs, nearly all in halides, and a like calculation of neutral oxygen vacancies was 0.8 eV off."}, "notes": ["Charges from +1 to −1 were calculated, in a supercell of 48 atoms whose images lie 10.5 Å apart. There, at one mean-value k-point, away from Γ, VASP relaxed eleven defect structures with PBEsol, and then, with r²SCAN+rVV10, the best at each charge that the defect held. A relaxation stops, often at its first step in the second functional, once it is predicted to gain under 4 meV more in the first or 8 meV in the second, and that gain is counted. One that runs out of steps may have up to 50 meV left. The size correction (after Kumagai and Oba) uses a static permittivity of 7.1 to 7.6 by axis.", "H₂ is taken as no richer than at 1000 K and 1 bar, and all else is at 0 K. Steam and hydrogen's other gaseous compounds are counted only as solids at 0 K, so in a crystal that hydrogen reduces easily the true formation energy is higher.", "Only its likeliest places were calculated, so a lower one may have been missed. Only the nearest neighbours are listed, so longer bonds may be left out. HSE06 often makes so wide a gap too narrow, by a few tenths of an eV or, in the widest, by over 2 eV, so levels may lie further from one edge or both than is given, and one just inside the true gap may be missed. The edges' error also passes into the formation energies of charged states, and of those with a shallow or localised carrier.", "The remaining notes are on the crystal's structure and ground state.", "The gap in r²SCAN+rVV10 is typically 20 to 30% too narrow, by our tests.", "With spin–orbit coupling a gap in r²SCAN+rVV10 is usually too narrow, so it needn't be nearer the real one than the gap without."], "caution": "The crystal's structure or ground state is in some doubt; see the notes after the results.", "structure": {"cell": {"a": 8.837, "b": 7.648, "c": 7.172}, "sites": [["Mg", "2a", 0, 0.1335, 0], ["Mg", "2a", 0, 0.8259, 0.4546], ["Mg", "4b", 0.2308, 0.6783, 0.0009], ["Te", "2a", 0, 0.1581, 0.6114], ["Te", "4b", 0.2481, 0.3301, 0.1127], ["S", "2a", 0, 0.8285, 0.1112]], "relaxed_in": "r²SCAN+rVV10", "starting_structure": "a calculated one from the Alexandria database"}, "values": {"host_band_gap_eV": 3.34, "stable_charges": [1, -1], "transition_levels": [{"charges": "+1/-1", "above_valence_band_eV": 1.43, "below_conduction_band_eV": 1.91}], "formation_energy_with_fermi_level_at_valence_band_top_eV": {"+1": 0.61, "-1": 3.47}, "formation_energy_with_fermi_level_in_mid_gap_eV": 1.8, "growth_for_these_energies": {"favours_the_defect": "most", "chemical_potentials_from_elements_at_0_K_eV": {"H": -0.71}, "in_equilibrium_with": ["H₂ gas at 1000 K and 1 bar"]}}, "ground_state": {"method": "r²SCAN+rVV10", "program": "our DFT code", "energy_above_hull_meV_per_atom": 28, "magnetic_order": "none"}, "notes_on_the_results": {"notes": ["Aligned by the mean electrostatic potential, HSE06's valence-band top lies 0.30 eV below r²SCAN+rVV10's, and its conduction-band bottom 0.01 eV below r²SCAN+rVV10's, whose gap is 3.05 eV with the supercell's settings. These values leave out spin–orbit coupling, which narrows the ground state's gap by 0.18 eV. Unless it is said below, a deep level stays put while those edges move, so its depth changes by that edge's shift.", "The level (+1/−1) takes more than one electron at once (negative U), and there the charge 0 lies 0.18 eV higher with its hole self-trapped (and its self-interaction taken out).", "At a charge of +1, it has 1 Te at 1.74 Å. At a charge of −1, it has 3 Mg at 1.99 to 2.04 Å.", "The following capture's numbers are only for information, and aren't settled, since one of its two states is never stable. At a charge of 0 the defect can capture an electron from the conduction-band bottom, which frees 2.08 eV. The atoms then move, by 6.2 amu^½ Å in mass-weighted distance, and give 1.36 eV to phonons, so the emission peaks at 0.73 eV. Of that relaxation, 0.14 eV is the correction for the cell's size, mostly for the ions' polarisation beyond it. The motion and its forces are only those within the cell. By the forces that set off that motion, the phonons' mean energy is 61 meV, and so the Huang–Rhys factor is 22. That makes the band 0.68 eV wide at half its height in the cold, and 0.74 eV at 300 K. The two states' parabolas cross 0.10 eV up, which is the classical barrier to capture without light. Any error in HSE06's gap passes into these energies. This capture is at the level (0/−1), 1.25 eV above the valence-band top and 2.08 eV below the conduction-band bottom. That isn't among the levels above, since the state at a charge of 0 misses being stable by 0.18 eV where it comes nearest. In that state the hole traps itself. 41% of its orbital is on one Te, with 33% on one H nearby. The Te's 4 bonds to Mg, of 2.74 to 2.80 Å, lengthen by 0.05 Å. Of the atoms that hold it, one H and one Te close from 3.21 to 2.47 Å.", "With the Fermi level at the valence-band top, the formation energy is 2.22 eV at a charge of 0. By these runs that charge is never stable.", "The remaining notes are on the crystal's structure and ground state.", "Learned potentials relaxed some other structures of this formula and put them higher, and DFT didn't calculate them, so one may still be lower."]}, "run_times": {"this_property": ["Our DFT code, r²SCAN single point, 2 runs (16 atoms): 15 s (24 k-points) and 38 s (96 k-points) on 4 vCPUs (AMD EPYC).", "Our DFT code, r²SCAN single point with band energies (16 atoms, 24 k-points, bands at 57 k-points): 16 s on 16 vCPUs (AMD EPYC).", "Our DFT code, r²SCAN single point with band energies, 2 runs (16 atoms): 25 s (24 k-points, bands at 11 k-points) and 28 s (54 k-points, bands at 4 k-points) on 4 vCPUs (AMD EPYC).", "Our DFT code, HSE06 single point with band energies (16 atoms, 3×3×3 k-mesh, bands at 3 k-points): 2.4 min on 16 vCPUs (AMD EPYC).", "Our DFT code, r²SCAN DFPT Γ-point phonons, permittivity and Born charges with their ground state (16 atoms, 24 k-points, further k-points of its own for the field's response): 1.7 min on 16 vCPUs (AMD EPYC).", "pydefect, finite-size charge corrections, 18 runs: 2 to 5 s each on 4 vCPUs (AMD EPYC), summing to 49 s.", "Its runs, timed or not, include those on the perfect crystal, and any on an element, but not those behind its hull of competing phases."]}}